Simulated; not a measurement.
{"series": "Permittivity and gap: anatase TiO₂ with 2 M for Ti and 2 O vacancies in 8 formula units, in the lowest arrangement found, stress-free", "what_changes": "M", "about": "These values are gathered from the members' own records, and the series may have further members that aren't given here. A pair of members is compared in the methods that have both. The methods disagree on it if two put it in opposite orders, each by more than any stated margin, and it's otherwise too close to tell if one is within that margin. Signs are counted likewise. A percentage is null where the mean size is within the margin. Agreement between methods doesn't show that they're right.", "quantities": [{"quantity": "1000 over the mean static permittivity", "methods_and_checks": ["DFT in VASP at 0 K, in small ordered cells, from structures that the learned potential PET-MAD proposed. Each functional has its own relaxations. A ferroelectric cell's permittivity is that of one frozen domain. So a dopant or strain that makes it more polar can lower it here, and yet raise it at room temperature, by bringing the Curie point nearer. No such permittivity has a check against measurements. Of the checks against measurements that bear on such cells, r²SCAN+rVV10 passed 1 and missed 3, as the members' records say. It missed the check of changes with doping and alloying. A doped cell is one arrangement in one shape of cell, either of which can decide the sign of a change."], "members": [{"member": "Ba", "note": "The anatase cell is at the edge of what counts as that phase, since in PBEsol and the LDA its bonds or its shape have changed by more than the search itself allowed. Its own record lists a doubt.", "PBEsol": 60.4, "LDA": 64.9}, {"member": "Ca", "note": "The anatase cell is at the edge of what counts as that phase, since in r²SCAN+rVV10 its bonds or its shape have changed by more than the search itself allowed. The anatase cell ends in a different form in each functional, so their values are for different structures, in which some distances differ by about 1.7 Å or more, even at one volume. Its own record lists a doubt.", "r²SCAN+rVV10": 50.1, "PBEsol": 72.0, "LDA": 48.5}, {"member": "Mg", "note": "By formal charges, its ions' shifts give a polarisation in µC/cm² of 11.5 in r²SCAN+rVV10, 11.6 in PBEsol and 11.4 in the LDA. Its own record lists a doubt.", "r²SCAN+rVV10": 53.0, "PBEsol": 51.0, "LDA": 54.3}, {"member": "Pb", "note": "Its own record lists a doubt.", "PBEsol": 53.4, "LDA": 54.9}, {"member": "Sr", "note": "Its own record lists a doubt.", "r²SCAN+rVV10": 67.7, "PBEsol": 68.5, "LDA": 72.5}, {"member": "Zn", "note": "The anatase cell is at the edge of what counts as that phase, since in the LDA its bonds or its shape have changed by more than the search itself allowed. The anatase cell ends in another form in the LDA than in r²SCAN+rVV10 and PBEsol, so their values are for different structures, in which some distances differ by about 0.8 Å or more, even at one volume. Its own record lists a doubt.", "r²SCAN+rVV10": 50.5, "PBEsol": 48.4, "LDA": 40.2}], "agreement": {"margin": 0.6, "all methods": {"on_each_member's_sign": {"agree": 6, "disagree": 0}, "on_each_pair's_order": {"agree": 9, "disagree": 4, "too_close_to_tell": 2}}, "LDA against PBEsol": {"on_each_member's_sign": {"agree": 6, "disagree": 0}, "on_each_pair's_order": {"agree": 10, "disagree": 4, "too_close_to_tell": 1}, "mean_difference": -3.07, "mean_absolute_difference_as_percent_of_the_mean_size": 12.7, "mean_absolute_difference_in_changes_between_members_as_percent_of_their_mean_size": 100.5}, "r²SCAN+rVV10 against PBEsol": {"on_each_member's_sign": {"agree": 4, "disagree": 0}, "on_each_pair's_order": {"agree": 3, "disagree": 2, "too_close_to_tell": 1}, "mean_difference": -4.65, "mean_absolute_difference_as_percent_of_the_mean_size": 11.2, "mean_absolute_difference_in_changes_between_members_as_percent_of_their_mean_size": 84.7}}}, {"quantity": "the permittivity between fields of ±1 MV/cm along the most polarisable axis", "methods_and_checks": ["DFT in VASP at 0 K, in small ordered cells, from structures that the learned potential PET-MAD proposed. Each functional has its own relaxations. Of the checks against measurements that bear on such cells, r²SCAN+rVV10 passed none and missed 1, as the members' records say. A doped cell is one arrangement in one shape of cell, either of which can decide the sign of a change."], "members": [{"member": "Ba", "note": "The anatase cell is at the edge of what counts as that phase, since in PBEsol and the LDA its bonds or its shape have changed by more than the search itself allowed. Its own record lists a doubt.", "PBEsol": 18.7, "LDA": 17.2}, {"member": "Ca", "note": "The anatase cell is at the edge of what counts as that phase, since in r²SCAN+rVV10 its bonds or its shape have changed by more than the search itself allowed. The anatase cell ends in a different form in each functional, so their values are for different structures, in which some distances differ by about 1.7 Å or more, even at one volume. Its own record lists a doubt.", "r²SCAN+rVV10": 22.8, "PBEsol": 16.5, "LDA": 23.9}, {"member": "Mg", "note": "Its own record lists a doubt.", "r²SCAN+rVV10": 22.4, "PBEsol": 23.3, "LDA": 21.8}, {"member": "Pb", "note": "Its own record lists a doubt.", "PBEsol": 22.3, "LDA": 21.2}, {"member": "Sr", "note": "Its own record lists a doubt.", "r²SCAN+rVV10": 16.7, "PBEsol": 16.8, "LDA": 15.6}, {"member": "Zn", "note": "The anatase cell is at the edge of what counts as that phase, since in the LDA its bonds or its shape have changed by more than the search itself allowed. The anatase cell ends in another form in the LDA than in r²SCAN+rVV10 and PBEsol, so their values are for different structures, in which some distances differ by about 0.8 Å or more, even at one volume. Its own record lists a doubt.", "r²SCAN+rVV10": 24.1, "PBEsol": 25.5, "LDA": 33.4}], "agreement": {"margin": 0.7, "all methods": {"on_each_member's_sign": {"agree": 6, "disagree": 0}, "on_each_pair's_order": {"agree": 10, "disagree": 3, "too_close_to_tell": 2}}, "LDA against PBEsol": {"on_each_member's_sign": {"agree": 6, "disagree": 0}, "on_each_pair's_order": {"agree": 10, "disagree": 3, "too_close_to_tell": 2}, "mean_difference": 1.67, "mean_absolute_difference_as_percent_of_the_mean_size": 16.7, "mean_absolute_difference_in_changes_between_members_as_percent_of_their_mean_size": 108.4}, "r²SCAN+rVV10 against PBEsol": {"on_each_member's_sign": {"agree": 4, "disagree": 0}, "on_each_pair's_order": {"agree": 4, "disagree": 0, "too_close_to_tell": 2}, "mean_difference": 0.975, "mean_absolute_difference_as_percent_of_the_mean_size": 10.6, "mean_absolute_difference_in_changes_between_members_as_percent_of_their_mean_size": 71.3}}}, {"quantity": "the gap, in eV", "methods_and_checks": ["DFT in VASP at 0 K, in small ordered cells, from structures that the learned potential PET-MAD proposed. Each functional has its own relaxations, but for the hybrids and any G₀W₀, which are on the r²SCAN+rVV10 structures. Of the checks against measurements that bear on such cells, HSE06 passed 1 and missed none, as the members' records say. A doped cell is one arrangement in one shape of cell, either of which can decide the sign of a change."], "members": [{"member": "Ba", "note": "The anatase cell is at the edge of what counts as that phase, since in PBEsol and the LDA its bonds or its shape have changed by more than the search itself allowed. Its own record lists a doubt.", "PBEsol": 2.6, "LDA": 2.51}, {"member": "Ca", "note": "The anatase cell is at the edge of what counts as that phase, since in r²SCAN+rVV10 its bonds or its shape have changed by more than the search itself allowed. The anatase cell ends in a different form in each functional, so their values are for different structures, in which some distances differ by about 1.7 Å or more, even at one volume. Its own record lists a doubt.", "r²SCAN+rVV10": 3.59, "PBEsol": 2.91, "LDA": 3.2, "HSE06": 4.84, "dielectric-dependent hybrid": 5.1}, {"member": "Mg", "note": "Its own record lists a doubt.", "r²SCAN+rVV10": 3.75, "PBEsol": 3.31, "LDA": 3.31, "HSE06": 5.03, "dielectric-dependent hybrid": 5.31}, {"member": "Pb", "note": "Its own record lists a doubt.", "PBEsol": 2.33, "LDA": 2.21}, {"member": "Sr", "note": "Its own record lists a doubt.", "r²SCAN+rVV10": 3.01, "PBEsol": 2.75, "LDA": 2.64, "HSE06": 4.22, "dielectric-dependent hybrid": 4.73}, {"member": "Zn", "note": "The anatase cell is at the edge of what counts as that phase, since in the LDA its bonds or its shape have changed by more than the search itself allowed. The anatase cell ends in another form in the LDA than in r²SCAN+rVV10 and PBEsol, so their values are for different structures, in which some distances differ by about 0.8 Å or more, even at one volume. Its own record lists a doubt.", "r²SCAN+rVV10": 3.22, "PBEsol": 2.87, "LDA": 2.59, "HSE06": 4.55, "dielectric-dependent hybrid": 4.68}], "agreement": {"margin": 0.02, "all methods": {"on_each_member's_sign": {"agree": 6, "disagree": 0}, "on_each_pair's_order": {"agree": 14, "disagree": 1}}, "LDA against PBEsol": {"on_each_member's_sign": {"agree": 6, "disagree": 0}, "on_each_pair's_order": {"agree": 14, "disagree": 1}, "mean_difference": -0.0517, "mean_absolute_difference_as_percent_of_the_mean_size": 5.3, "mean_absolute_difference_in_changes_between_members_as_percent_of_their_mean_size": 54.3}, "r²SCAN+rVV10 against PBEsol": {"on_each_member's_sign": {"agree": 4, "disagree": 0}, "on_each_pair's_order": {"agree": 6, "disagree": 0}, "mean_difference": 0.432, "mean_absolute_difference_as_percent_of_the_mean_size": 14.6, "mean_absolute_difference_in_changes_between_members_as_percent_of_their_mean_size": 78.5}, "HSE06 against PBEsol": {"on_each_member's_sign": {"agree": 4, "disagree": 0}, "on_each_pair's_order": {"agree": 6, "disagree": 0}, "mean_difference": 1.7, "mean_absolute_difference_as_percent_of_the_mean_size": 57.4, "mean_absolute_difference_in_changes_between_members_as_percent_of_their_mean_size": 82.6}, "dielectric-dependent hybrid against PBEsol": {"on_each_member's_sign": {"agree": 4, "disagree": 0}, "on_each_pair's_order": {"agree": 5, "disagree": 1}, "mean_difference": 1.99, "mean_absolute_difference_as_percent_of_the_mean_size": 67.4, "mean_absolute_difference_in_changes_between_members_as_percent_of_their_mean_size": 67.4}}}]}